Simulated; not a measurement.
{"formula": "CdSe", "space_group": "F-43m", "property": "the elastic constants, and the bulk, shear and Young's moduli, in a hybrid", "method": {"name": "small strains in a hybrid, starting from the crystal as relaxed in HSEsol", "program": "dft", "run_in": "HSEsol", "as_run": ["The DFT code strained the relaxed crystal in HSEsol. Its stresses are corrected for a coarse k-mesh by runs of r²SCAN."], "in_general": "The crystal is strained slightly along each independent direction, in the hybrid that relaxed it and its own magnetic order. Each cell's atoms are relaxed on a coarse k-mesh, and r²SCAN's change of stress on a fine one corrects for that, except in a magnetic or correlated insulator, or where a strain nearly closes r²SCAN's gap. The moduli are Hill's means at 0 K. The DFT code relaxes the crystal and each strained cell's atoms, and gives the stresses. Our own scripts combine them and fit the constants."}, "notes": ["The DFT code strained the relaxed crystal in HSEsol. Its stresses are corrected for a coarse k-mesh by runs of r²SCAN."], "values": {"bulk_modulus_in_GPa": 55, "shear_modulus_in_GPa": 17, "Young's_modulus_in_GPa": 46}, "structure": {"cell": {"a": 6.07}, "sites": [["Cd", "4a", 0, 0, 0], ["Se", "4c", 0.25, 0.25, 0.25]], "relaxed_in": "HSEsol", "starting_structure": "a calculated one from the Materials Project"}, "notes_on_the_results": {"notes": ["Elastic constants in GPa (atoms relaxed under strains of about 1%): C₁₁ = 68.3, C₁₂ = 48.8, C₄₄ = 24.6.", "A polycrystal, by Hill's mean: bulk modulus 55.3 GPa, shear modulus 17.0 GPa, Young's modulus 46.2 GPa, Poisson's ratio 0.36.", "Held at the hybrid's lattice and not its own, and with its atoms relaxed, r²SCAN gives a bulk modulus of 59.3 GPa and a shear modulus of 14.2 GPa."]}, "run_times": {"this_calculation": ["r²SCAN relaxation in a fixed cell for the elastic constants, 3 runs (2 atoms, 7×7×7 k-mesh): from 4 s (1 step) to 8 s (3 steps) on 4 vCPUs (AMD EPYC), summing to 19 s.", "HSEsol relaxation in a fixed cell for the elastic constants, 2 runs (2 atoms, 5×5×5 k-mesh, 2 steps): 13 to 44 s each on 16 vCPUs (AMD EPYC).", "r²SCAN single point for the elastic constants, 4 runs (2 atoms): from 3 s (5×5×5 k-mesh) to 4 s (7×7×7 k-mesh) on 4 vCPUs (AMD EPYC), summing to 14 s.", "Together these used 17 vCPU-minutes."]}}